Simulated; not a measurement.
{"formula": "AcRhTeO6", "space_group": "P312", "property": "band gap under pressure", "method": {"name": "r²SCAN, from cells of slightly less and more volume with the shape and atoms relaxed, at 0 K", "program": "dft", "known_error": "In our tests of r²SCAN on nine mostly stiff crystals without moments, the gap's dE/d ln V was on average 1.0 eV from the measured one and its dE/dP 7 meV per GPa, though a soft crystal's error per GPa can be many times that."}, "notes": ["The slopes leave out spin–orbit coupling, which can change them.", "The remaining notes are on the crystal's structure and ground state.", "In our tests on compounds of Rh, Ir, Pd, Pt or Au with oxygen or a halogen, the gap in r²SCAN was typically 30 to 50% narrower than HSE06's, which may itself be too wide."], "structure": {"cell": {"a": 5.266, "c": 5.384}, "sites": [["Rh", "1a", 0, 0, 0], ["Ac", "1d", "1/3", "2/3", 0.5], ["Te", "1e", "2/3", "1/3", 0], ["O", "6l", 0.3471, 0.0434, 0.7975]], "relaxed_in": "r²SCAN", "starting_structure": "a calculated one from the Alexandria database"}, "values": {"gap_slope_with_pressure_meV_per_GPa": 25.3, "gap_slope_with_log_volume_eV": -3.53, "least_direct_gap_slope_with_log_volume_eV": -1.95, "hydrostatic_bulk_modulus_GPa": 140}, "ground_state": {"method": "r²SCAN", "program": "dft", "energy_above_hull_meV_per_atom": 0, "band_gap_eV": 2.45, "band_gap_with_spin_orbit_eV": 2.37, "magnetic_order": "none"}, "notes_on_the_results": {"notes": ["With 2% less and more volume (steps of 0.02 in ln V), and the shape and atoms relaxed, the pressure changes by +2.91 and −2.67 GPa, which is a bulk modulus of 140 GPa. Each 1% of volume changes a by 0.24% and c by 0.52%.", "The r²SCAN gap changes by +71 meV when squeezed and by −70 meV when stretched, so dE/d ln V is −3.53 eV and dE/dP is 25.3 meV per GPa.", "The least direct gap changes by +36 meV when squeezed and by −42 meV when stretched, so its dE/d ln V is −1.95 eV and its dE/dP is 14.0 meV per GPa."]}, "run_times": {"this_property": ["r²SCAN relaxation in a fixed cell, 5 runs (9 atoms, 7×7×7 k-mesh): from 12 s (1 step) to 22 s (2 steps) on 16 vCPUs (Intel Xeon), summing to 91 s.", "r²SCAN single point with band energies, 3 runs (9 atoms, 81 k-points, bands at 41 k-points): 27 s each on 4 vCPUs (Intel Xeon), summing to 81 s.", "Together these used 30 vCPU-minutes."]}}